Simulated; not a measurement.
{"formula": "LiCaYBr6", "space_group": "P-31c", "property": "point defect", "of": {"defect": "O on Br's site"}, "method": {"name": "r²SCAN+rVV10 supercell at one k-point, searched from several starting structures in PBEsol, corrected for its size, and set against HSE06's band edges", "program": "VASP 6.6.1, with our DFT code for the band edges and the permittivity, and pydefect 0.10.1 for the correction", "known_error": "Twenty-four acceptors' levels were 0.26 eV from measured ones on average, and mostly too deep, and localised holes were up to 0.8 eV too deep; formation energies were 0.5 eV off for Schottky and Frenkel pairs, nearly all in halides, and a like calculation of neutral oxygen vacancies was 0.8 eV off."}, "notes": ["Charges from +3 to −1 were calculated, in a supercell of 54 atoms whose images lie 12.0 Å apart. There, at one mean-value k-point, away from Γ, VASP relaxed 15 defect structures with PBEsol, and then, with r²SCAN+rVV10, the best at each charge that the defect held. A relaxation stops, often at its first step in the second functional, once it is predicted to gain under 4 meV more in the first or 8 meV in the second, and that gain is counted. One that runs out of steps may have up to 50 meV left. The size correction (after Kumagai and Oba) uses a static permittivity of 8.3 to 8.7 by axis.", "The remaining notes are on the crystal's structure and ground state.", "The gap of a halide in r²SCAN+rVV10 is typically 25 to 35% too narrow, by our tests."], "caution": "Some of these results are doubtful; see the notes after them.", "structure": {"cell": {"a": 6.932, "c": 12.756}, "sites": [["Li", "2c", "1/3", "2/3", 0.25], ["Ca", "2b", 0, 0, 0], ["Y", "2d", "2/3", "1/3", 0.25], ["Br", "12i", 0.0074, 0.3499, 0.127]], "relaxed_in": "r²SCAN+rVV10", "starting_structure": "a calculated one from the Alexandria database"}, "values": {"host_band_gap_eV": 5.22, "stable_charges": [1, 0, -1], "transition_levels": [{"charges": "+1/0", "above_valence_band_eV": null, "below_conduction_band_eV": null}, {"charges": "0/-1", "above_valence_band_eV": 1.33, "below_conduction_band_eV": 3.89, "kind": "hole localised at the defect"}], "formation_energy_with_fermi_level_at_valence_band_top_eV": {"+1": 2.59, "0": 2.85, "-1": 4.17}, "formation_energy_with_fermi_level_in_mid_gap_eV": 1.57, "growth_for_these_energies": {"favours_the_defect": "most", "chemical_potentials_from_elements_at_0_K_eV": {"O": -3.44, "Br": -1.08}, "in_equilibrium_with": ["the phases into which the crystal would decompose, in its place", "Br₂ gas at 1000 K and 1 bar", "solid YBr₃ (structure by analogy)", "solid YOBr from the Materials Project"]}, "unpaired_electrons": {"+1": 0, "0": 1, "-1": 0}, "capture_of_a_carrier": {"charge_before": 0, "captures": "electron", "zero_phonon_line_eV": 3.89, "relaxation_energy_eV": 1.28, "mean_phonon_energy_meV": 32, "huang_rhys_factor": 40.0, "classical_barrier_to_nonradiative_capture_eV": 1.34, "emission_peak_if_radiative_eV": 2.61, "emission_width_at_300_K_eV": 0.64}}, "ground_state": {"method": "r²SCAN+rVV10", "program": "our DFT code", "energy_above_hull_meV_per_atom": 9, "magnetic_order": "none"}, "notes_on_the_results": {"notes": ["Aligned by the mean electrostatic potential, HSE06's valence-band top lies 0.45 eV below r²SCAN+rVV10's, and its conduction-band bottom 0.31 eV above r²SCAN+rVV10's, whose gap is 4.46 eV with the supercell's settings. Unless it is said below, a deep level stays put while those edges move, so its depth changes by that edge's shift.", "The level (+1/0) isn't settled, since if the localised hole comes out too deep, it comes out too near the valence band. The crossing (+1/−1) doesn't depend on that, and lies 0.79 eV above the valence-band top. At the level (0/−1) the hole is localised on a single O (one with 1 Ca, 1 Li and 1 Y neighbours). Its energy is taken from the orbital that it empties, in the distorted cell with that orbital filled, since r²SCAN would spread it out, and moves with the valence-band top from r²SCAN to HSE06.", "At a charge of −1, it has 1 Li at 1.90 Å, 1 Y at 2.03 Å and 1 Ca at 2.14 Å, where Br had 1 Li at 2.73 Å, 1 Y at 2.79 Å and 1 Ca at 2.90 Å, and lies 0.4 Å off the site, and one Ca atom has moved 1.0 Å towards the defect's site. At a charge of +1, it has 1 Br at 1.86 Å, 1 Li at 1.94 Å and 1 Y at 2.18 Å, where Br had 1 Li at 2.73 Å, 1 Y at 2.79 Å and 1 Ca at 2.90 Å (of which 1 Ca is now 5.57 Å away), and lies 2.4 Å off the site. At a charge of 0 the defect has the localised hole. 85% of its orbital is on one O. The O's bond to Li, of 1.90 Å, lengthens by 0.19 Å, its bond to Y, of 2.03 Å, lengthens by 0.24 Å, and its bond to Ca, of 2.14 Å, lengthens by 0.25 Å.", "These energies put the crystal 9 meV per atom above its competing phases of other formulas, which is within the functional's error, so it is taken as level with them, which narrows the chemical potentials' range or fixes them.", "At a charge of 0 the defect can capture an electron from the conduction-band bottom, which frees 3.89 eV. The atoms then move, by 4.5 amu^½ Å in mass-weighted distance, and give 1.28 eV to phonons, so the emission peaks at 2.61 eV. Of that relaxation, 0.30 eV is the correction for the cell's size, mostly for the ions' polarisation beyond it. The motion and its forces are only those within the cell. By the forces that set off that motion, the phonons' mean energy is 32 meV, and so the Huang–Rhys factor is 40. That makes the band 0.48 eV wide at half its height in the cold, and 0.64 eV at 300 K. The two states' parabolas cross 1.3 eV up, which is the classical barrier to capture without light. Any error in HSE06's gap passes into these energies. Stiff modes rule the phonons' mean energy, so the Huang–Rhys factor is a lower bound. The electron is taken from its band's edge, though by this method it first traps itself in this crystal, by 0.31 eV, which would lower the zero-phonon line by as much. In our tests in GaN, this method's emission peaks were 0.15 to 0.9 eV too low.", "By this method a hole also traps itself in the perfect crystal, by 0.63 eV, so no more than the rest of its depth binds it to the defect.", "These numbers aren't settled, and are only for information. Counted from the valence-band top, the runs put the level (+1/0) at 0.26 eV.", "Br₂ and O₂ are taken as no richer than at 1000 K and 1 bar, and all else is at 0 K. With the Fermi level less than 1.04 eV below the conduction-band bottom its energy is below zero, so it would form until it had pushed the Fermi level back.", "At a charge of +1 it has moved so far that it is really an interstitial beside a vacancy. Only the nearest neighbours are listed, so longer bonds may be left out. HSE06 often makes so wide a gap too narrow, by a few tenths of an eV or, in the widest, by over 2 eV, so levels may lie further from one edge or both than is given, and one just inside the true gap may be missed. The edges' error also passes into the formation energies of charged states, and of those with a shallow or localised carrier."]}, "run_times": {"this_property": ["Our DFT code, r²SCAN single point, 2 runs (18 atoms): 13 s (32 k-points) and 17 s (75 k-points) on 4 vCPUs (Intel Xeon).", "Our DFT code, r²SCAN single point with band energies (18 atoms, 32 k-points, bands at 25 k-points): 7 s on 16 vCPUs (Intel Xeon).", "Our DFT code, r²SCAN single point with band energies, 2 runs (18 atoms): 18 s (48 k-points, bands at 4 k-points) and 19 s (32 k-points, bands at 9 k-points) on 4 vCPUs (Intel Xeon).", "Our DFT code, HSE06 single point (18 atoms, 12 k-points): 29 s on 16 vCPUs (Intel Xeon).", "Our DFT code, r²SCAN DFPT Γ-point phonons, permittivity and Born charges with their ground state (18 atoms, 32 k-points, further k-points of its own for the field's response): 39 s on 16 vCPUs (Intel Xeon).", "pydefect, finite-size charge corrections, 24 runs: 2 to 4 s each on 4 vCPUs (Intel Xeon), summing to 59 s.", "Its runs, timed or not, include those on the perfect crystal, and any on an element, but not those behind its hull of competing phases."]}}